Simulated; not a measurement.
{"formula": "CaBiGaO5", "space_group": "C2/c", "property": "dielectric response", "method": {"name": "r²SCAN perturbation theory, at 0 K", "program": "dft", "known_error": "In our tests of r²SCAN on salts of Pb or Bi, without spin–orbit coupling, no electronic permittivity under 10 was compared with a measurement."}, "notes": ["The indices and the reflectance, at normal incidence, hold well below the gap and above the vibrations, and the polarisability is by Clausius and Mossotti's relation. A single permittivity is a mean over directions, and the single index and the reflectance follow from the mean electronic permittivity. The principal indices are listed lowest first, and the birefringence is their spread.", "Tensors have x along a and y in the plane of a and b, and a Born tensor is that of the atom at its site's listed position, with a row for each direction of the field. An element's sites are numbered in the structure's order.", "The listed frequencies are harmonic, at Γ and transverse, with each degenerate set given once, and a negative one is imaginary. Stability away from Γ wasn't calculated.", "The remaining notes are on the crystal's structure and ground state.", "The gap in r²SCAN is typically 20 to 30% too narrow, by our tests."], "caution": "Some of these results are doubtful; see the notes after them.", "values": {"static_permittivity": null, "electronic_permittivity": 4.26, "ionic_permittivity": null, "refractive_index": 2.06, "principal_refractive_indices": [2.035, 2.058, 2.097], "birefringence": 0.062, "reflectance_below_the_gap": 0.121, "electronic_polarisability_Å3_per_formula_unit": 13.6, "static_permittivity_tensor": null, "electronic_permittivity_tensor": [[4.19, 0, 0.1], [0, 4.24, 0], [0.1, 0, 4.34]], "born_charges_e": [{"site": "Ca", "mean": 2.51, "tensor": [[2.61, 0, 0.29], [0, 2.77, 0], [0.31, 0, 2.15]]}, {"site": "Bi", "mean": 4.77, "tensor": [[4.6, 0, -0.59], [0.35, 4.38, -0.13], [0.13, 0.62, 5.33]]}, {"site": "Ga", "mean": 2.98, "tensor": [[2.7, 0, 0.74], [0, 3.39, 0], [-0.47, 0, 2.84]]}, {"site": "O1", "mean": -2.11, "tensor": [[-1.59, 0, 0.77], [0, -1.92, 0], [0.7, 0, -2.82]]}, {"site": "O2", "mean": -2.03, "tensor": [[-1.82, 0.24, 0.1], [0.23, -2.34, -0.51], [0.16, -0.49, -1.92]]}, {"site": "O3", "mean": -2.05, "tensor": [[-2.34, -0.46, -0.7], [-0.43, -1.98, -0.28], [-0.5, -0.36, -1.83]]}], "infrared_active_frequencies_cm-1": [26, 94, 103, 140, 179, 180, 202, 205, 224, 237, 249, 259, 268, 342, 377, 388, 421, 431, 479, 606, 624, 640, 681, 733], "permittivity_that_each_adds": null, "other_optical_frequencies_cm-1": [-42, 107, 128, 134, 170, 214, 228, 237, 266, 281, 326, 402, 413, 429, 459, 475, 581, 594, 630, 731, 735], "highest_polar_longitudinal_frequency_cm-1": 734}, "structure": {"cell": {"a": 6.861, "b": 9.309, "c": 7.537, "beta": 114.34}, "sites": [["Ca", "4e", 0, 0.339, 0.25], ["Bi", "4a", 0, 0, 0], ["Ga", "4e", 0, 0.6855, 0.25], ["O", "4e", 0, 0.0924, 0.25], ["O", "8f", 0.1185, 0.2044, 0.6176], ["O", "8f", 0.1801, 0.4461, 0.9244]], "relaxed_in": "r²SCAN", "starting_structure": "a calculated one from the Alexandria database"}, "ground_state": {"method": "r²SCAN", "program": "dft", "energy_above_hull_meV_per_atom": 2, "magnetic_order": "none"}, "notes_on_the_results": {"notes": ["The static permittivity is too unsure to count as a result. A vibration at Γ is imaginary, at 42i cm⁻¹, so in r²SCAN the crystal would distort, unless zero-point motion or heat holds it. The ions' response holds only at a minimum. Moving the atoms along the vibration at 42i cm⁻¹ would lower the space group to P-1. As calculated, the static permittivity would be 10.5 along b, and from 11.6 to 103 in the plane of a and c, with a mean of 41.6.", "The lowest optical vibration's kinetic energy is 78% Ca and 20% O, and the highest one's 100% O.", "By site, the lowest vibration's kinetic energy is 78% Ca and 13% O3.", "The structure's symmetry forbids piezoelectricity."]}, "run_times": {"this_property": ["r²SCAN DFPT Γ-point phonons, permittivity and Born charges with their ground state (16 atoms, 84 k-points, further k-points of its own for the field's response): 78 s on 16 vCPUs (AMD EPYC)."]}}